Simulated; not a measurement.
{"formula": "MgCdSe2", "space_group": "P3m1", "property": "infrared spectrum", "method": {"name": "r²SCAN+rVV10, from the harmonic vibrations at Γ and the Born charges, with the response to a field in r²SCAN", "program": "dft", "known_error": "In our tests of r²SCAN on 200 measured infrared and Raman lines of 41 crystals, half of the frequencies were within 1.6% and nine in ten within 7%, soft ones worst, but no intensity was compared with a measurement."}, "notes": ["By symmetry, the optical modes are 3A1 + 3E, seen in both Raman and infrared spectra.", "Only a few kinds of bond are examined in naming a mode's motion, so it may also stretch others.", "The lines are at their harmonic, transverse frequencies. Stability away from Γ wasn't calculated. Intensities are areas, averaged over directions and for a mole of the formula as it's written. A relative one has the largest as 100. Brackets give the direction of the field that is absorbed. Only the main shares of the kinetic energy are given.", "The remaining notes are on the crystal's structure and ground state.", "The gap in r²SCAN+rVV10 is typically 20 to 30% too narrow, by our tests."], "structure": {"cell": {"a": 4.262, "c": 6.922}, "sites": [["Mg", "1a", 0, 0, 0], ["Cd", "1b", "1/3", "2/3", 0.4932], ["Se", "1a", 0, 0, 0.6285], ["Se", "1b", "1/3", "2/3", 0.1111]], "relaxed_in": "r²SCAN+rVV10", "starting_structure": "a calculated one from the Open Quantum Materials Database"}, "values": {"infrared_active_lines": 6, "strongest_line_cm-1": 273, "its_intensity_km_per_mol": 371, "total_intensity_km_per_mol": 879, "highest_polar_longitudinal_frequency_cm-1": 317, "lines": [{"frequency_cm-1": 44, "symmetry": "E (⊥ c)", "relative_intensity": 0, "raman_active": true, "kinetic_energy": "Se 61%, Cd 24%, Mg 15%"}, {"frequency_cm-1": 148, "symmetry": "A1 (∥ c)", "relative_intensity": 10, "raman_active": true, "kinetic_energy": "Se 50%, Cd 45%"}, {"frequency_cm-1": 172, "symmetry": "E (⊥ c)", "relative_intensity": 49, "raman_active": true, "kinetic_energy": "Se 62%, Cd 38%", "motion": "stretches Cd–Se"}, {"frequency_cm-1": 179, "symmetry": "A1 (∥ c)", "relative_intensity": 16, "raman_active": true, "kinetic_energy": "Se 83%, Cd 16%", "motion": "stretches Cd–Se"}, {"frequency_cm-1": 273, "symmetry": "E (⊥ c)", "relative_intensity": 100, "raman_active": true, "kinetic_energy": "Mg 77%, Se 23%", "motion": "stretches Mg–Se"}, {"frequency_cm-1": 278, "symmetry": "A1 (∥ c)", "relative_intensity": 62, "raman_active": true, "kinetic_energy": "Mg 86%", "motion": "stretches Mg–Se"}]}, "ground_state": {"method": "r²SCAN+rVV10", "program": "dft", "energy_above_hull_meV_per_atom": 13, "magnetic_order": "none"}, "notes_on_the_results": {"notes": ["The Born charges, as means over directions and each element's atoms, are 1.94 for Mg, 2.13 for Cd and −2.03 for Se."]}, "run_times": {"this_property": ["r²SCAN+rVV10 finite-difference Γ-point phonons with their ground state (4 atoms, 196 k-points): 18 s on 16 vCPUs (AMD EPYC).", "r²SCAN DFPT permittivity and Born charges with their ground state (4 atoms, 196 k-points, further k-points of its own for the field's response): 46 s on 4 vCPUs (AMD EPYC).", "Together these used 7.9 vCPU-minutes."]}}